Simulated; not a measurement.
{"formula": "Ca2GeSe4", "space_group": "Pnma", "property": "band gap under pressure", "method": {"name": "r²SCAN+rVV10, from cells of slightly less and more volume with the shape and atoms relaxed, at 0 K", "program": "dft", "known_error": "In our tests of r²SCAN on nine mostly stiff crystals without moments, the gap's dE/d ln V was on average 1.0 eV from the measured one and its dE/dP 7 meV per GPa, though a soft crystal's error per GPa can be many times that."}, "notes": ["The remaining notes are on the crystal's structure and ground state.", "The gap in r²SCAN+rVV10 is typically 20 to 30% too narrow, by our tests."], "caution": "Some of these results are doubtful; see the notes after them.", "values": {"gap_slope_with_pressure_meV_per_GPa": null, "gap_slope_with_log_volume_eV": null, "least_direct_gap_slope_with_log_volume_eV": null, "hydrostatic_bulk_modulus_GPa": 37.8}, "structure": {"cell": {"a": 14.154, "b": 8.543, "c": 6.61}, "sites": [["Ca", "4a", 0, 0, 0], ["Ca", "4c", 0.2272, 0.25, 0.4786], ["Ge", "4c", 0.4077, 0.25, 0.9027], ["Se", "4c", 0.0622, 0.25, 0.7356], ["Se", "4c", 0.408, 0.25, 0.2557], ["Se", "8d", 0.1713, 0.5343, 0.2533]], "relaxed_in": "r²SCAN+rVV10", "starting_structure": "a guess, made by putting other elements into another crystal's structure, and relaxing or resizing it with learned potentials"}, "ground_state": {"method": "r²SCAN+rVV10", "program": "dft", "energy_above_hull_meV_per_atom": 20, "band_gap_eV": 2.17, "magnetic_order": "none"}, "notes_on_the_results": {"notes": ["With 2% less and more volume (steps of 0.02 in ln V), and the shape and atoms relaxed, the pressure changes by +0.78 and −0.73 GPa, which is a bulk modulus of 37.8 GPa. Each 1% of volume changes a by 0.55%, b by 0.25% and c by 0.20%.", "The r²SCAN+rVV10 gap changes by −20 meV when squeezed and by −6 meV when stretched. Those make no single slope. The squeezed side alone gives a dE/d ln V of 1.01 eV and the stretched side −0.31, and neither counts as a result.", "The least direct gap changes by −6 meV when squeezed and by −17 meV when stretched. Those make no single slope. The squeezed side alone gives a dE/d ln V of 0.31 eV and the stretched side −0.87, and neither counts as a result.", "The remaining notes are on the crystal's structure and ground state.", "Learned potentials relaxed some other structures of this formula and put them higher, and DFT didn't calculate them, so one may still be lower."]}, "run_times": {"this_property": ["r²SCAN+rVV10 relaxation in a fixed cell, 8 runs (28 atoms, 48 k-points): from 23 s (1 step) to 69 s (4 steps) on 16 vCPUs (Intel Xeon), summing to 6.0 min.", "r²SCAN+rVV10 single point with band energies, 3 runs (28 atoms, 12 k-points, bands at 36 k-points): 28 to 37 s each on 16 vCPUs (Intel Xeon), summing to 95 s.", "Together these used 2.0 vCPU-hours."]}}